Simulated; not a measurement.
{"formula": "Ti6Ga2Al", "space_group": "P-62m", "property": "a calculation that gave no result", "of": {"calculation": "the spins' linear response", "settings": {"transition": "Néel", "functional": "r2SCAN"}}, "method": {"name": "the spins' linear response, for the crystal as relaxed in r²SCAN", "program": "dft"}, "caution": "The crystal's structure or ground state is in some doubt; see the notes after the results.", "structure": {"cell": {"a": 7.357, "c": 3.218}, "sites": [["Ti", "3f", 0.2835, 0, 0], ["Ti", "3g", 0.614, 0, 0.5], ["Ga", "2c", "1/3", "2/3", 0], ["Al", "1b", 0, 0, 0.5]], "relaxed_in": "r²SCAN", "starting_structure": "a calculated one from the Alexandria database"}, "ground_state": {"method": "r²SCAN", "program": "dft", "energy_above_hull_meV_per_atom": 85, "magnetic_order": "antiferromagnetic"}, "notes_on_the_results": {"notes": ["The calculation in r²SCAN gave no ordering temperature. The response couldn't be completed, as happens where a moment dies on the finer mesh or the state is unstable, so there are no values.", "The remaining notes are on the crystal's structure and ground state.", "Only some starts reach its moments, and DFT often gives such a metal moments that the real one lacks, so this one's may not be real."]}, "run_times": {"this_calculation": ["r²SCAN single point (18 atoms, 80 k-points, spin-polarised, light settings): 34 s on 4 vCPUs (Intel Xeon).", "r²SCAN single point with exchange couplings, stopped by an error (18 atoms, 392 k-points, spin-polarised): 27 min on 16 vCPUs (Intel Xeon).", "Together these used 7.3 vCPU-hours."]}}